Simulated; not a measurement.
{"formula": "YZrGa", "space_group": "I4/mmm", "property": "plasma frequency and Fermi velocity", "method": {"name": "r²SCAN", "program": "The DFT code and BoltzTraP2 26.3.1", "known_error": "In our tests on 28 metals, its plasma frequencies missed the measured ones by 13% in the median and were mostly too high, most of all in the magnets Fe and FeSn, at 1.7 and 2.6 times the measured."}, "notes": ["BoltzTraP2 interpolated the bands from 351 irreducible k-points. The sums over the Fermi surface are at 300 K, without spin–orbit coupling. The plasma frequency is Drude's, unscreened. All electrons are taken to have one mean free path λ, which isn't calculated. Correlations that make electrons heavier are left out.", "These are the figures of the magnetic order that is given, and can change much with that order."], "caution": "The crystal's structure or ground state is in some doubt; see the notes after the results.", "values": {"plasma_frequency_eV": 3.07, "rms_fermi_velocity_1e5_m_per_s": 3.33, "resistivity_times_mean_free_path_1e-16_ohm_m2": 19.0, "lowest_plasma_frequency_eV": 2.36, "highest_plasma_frequency_eV": 3.37, "resistivity_times_mean_free_path_along_best_axis_1e-16_ohm_m2": 15.9, "resistivity_times_mean_free_path_along_worst_axis_1e-16_ohm_m2": 30.7, "spin_polarisation_of_current_percent": 17}, "structure": {"cell": {"a": 4.231, "c": 15.926}, "sites": [["Y", "4e", 0, 0, 0.1773], ["Zr", "4c", 0, 0.5, 0], ["Ga", "4e", 0, 0, 0.3721]], "relaxed_in": "r²SCAN", "starting_structure": "a calculated one from the Alexandria database"}, "ground_state": {"method": "r²SCAN", "program": "dft", "energy_above_hull_meV_per_atom": 17, "magnetic_order": "ferrimagnetic", "kind_of_order_is_decided_in_this_method": false}, "notes_on_the_results": {"notes": ["The plasma frequency is 3.37 eV in the ab plane and 2.36 along c, with a root mean square of 3.07.", "The resistivity times λ is 15.9 × 10⁻¹⁶ Ω m² in the ab plane and 30.7 along c, with a harmonic mean of 19.0.", "The mean plasma frequency is 1.97 eV for the spin of the positive moments and 2.35 eV for the spin of the negative moments, which add in squares. In these sums the two spins have 0.36 and 0.41 states per eV and atom, with root-mean-square velocities of 3.12 and 3.52 × 10⁵ m/s. With one relaxation time, the current's spin polarisation is 17%, in favour of the spin of the negative moments.", "The remaining notes are on the crystal's structure and ground state.", "The magnetic order is undecided, since the lowest states are too close to rank with confidence. DFT often gives a metal weak moments that the real one lacks, so this one's may not be real."]}, "run_times": {"this_property": ["r²SCAN single point with band energies (6 atoms, 576 k-points, bands at 60 k-points, spin-polarised): 59 s on 4 vCPUs (AMD EPYC).", "r²SCAN single point with band energies, 4 runs (6 atoms, 576 k-points, spin-polarised): from 19 s (bands at 161 k-points) to 30 s (bands at 351 k-points) on 16 vCPUs (AMD EPYC), summing to 1.7 min.", "BoltzTraP2, band interpolation and Boltzmann transport, 3 runs (6 atoms, 12 bands): from 5 s (60 irreducible k-points) to 5 s (351 irreducible k-points) on 4 vCPUs (Intel Xeon), summing to 15 s.", "Together these used 32 vCPU-minutes."]}}